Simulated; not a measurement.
{"formula": "Cu2Hg2SF6", "space_group": "Fd-3m", "property": "optical response and colour of a metal", "method": {"name": "r²SCAN", "program": "dft", "known_error": "In our tests on 21 metals, its reflectance near 633 nm missed the measured one by 4 percentage points in the median, but by 19 to 28 in copper, TiN and AuAl₂, and in an earlier test by 38 in VN."}, "notes": ["The spectrum is that of independent particles, without local fields or spin–orbit coupling. The free electrons' damping isn't calculated, but taken as 0.1 eV. The transitions between bands are smeared by 0.1 eV, and their lifetimes, which would smooth peaks and dips, are left out.", "A reflectance is a flat surface's at normal incidence, and the colour is that of its mirror reflection in daylight. They and ε are means over polarisations. The film is free-standing and has that mean ε, and the sunlight is AM1.5G. The sphere is far smaller than the wavelength, and a value for a range is a mean over photon energy.", "These are the figures of the magnetic order that is given, and can change much with that order. The plasma energy and colour can be far off if the moments are false.", "The lowest plasmon is taken as the first energy at which ε₁ rises through zero with an ε₂ under 2, or under 5 if that zero is sharp. The strongest peak of energy loss can lie far higher.", "The remaining notes are on the crystal's structure and ground state.", "Without a U, r²SCAN can turn an insulating oxide or halide with moments into a metal.", "r²SCAN can give a metal moments that are too large, or that the real one lacks, and can choose the wrong order."], "caution": "The crystal's structure or ground state is in some doubt; see the notes after the results.", "structure": {"origin_choice": 2, "cell": {"a": 10.74}, "sites": [["Cu", "16c", 0, 0, 0], ["Hg", "16d", 0.5, 0.5, 0.5], ["S", "8b", 0.375, 0.375, 0.375], ["F", "48f", 0.3174, 0.125, 0.125]], "relaxed_in": "r²SCAN", "starting_structure": "a measured one from the Crystallography Open Database"}, "values": {"unscreened_plasma_energy_of_free_electrons_eV": 1.2, "lowest_plasmon_eV": 1.05, "interband_onset_eV": null, "width_of_clear_window_above_plasmon_eV": 2.84, "reflectance_percent": {"450 nm": 9, "550 nm": 7, "633 nm": 9, "650 nm": 9}, "permittivity_at_633_nm": {"ε1": 3.2, "ε2": 0.77}, "interband_ε2": {"0.5 eV": 7.4, "0.75 eV": 1.2, "1 eV": 0.14, "1.25 eV": 0.04, "1.5 eV": 0.04, "2 eV": 0.83, "3 eV": 0.21, "5 eV": 2.0}, "colour_CIELAB": {"L*": 33, "a*": 5, "b*": -6, "C*": 8}, "sunlight_absorbed_by_an_opaque_piece_percent": 82, "daylight_through_a_10_nm_film_percent": 93, "absorption_of_a_small_sphere_in_water_um2_per_um3": {"400 to 700 nm": 2.1, "700 to 1350 nm": 1.4}, "mean_interband_ε2_from_800_to_2500_nm": 0.96}, "ground_state": {"method": "r²SCAN", "program": "dft", "energy_above_hull_meV_per_atom": 7, "magnetic_order": "ferromagnetic", "kind_of_order_is_decided_in_this_method": false}, "notes_on_the_results": {"notes": ["With the transitions between bands, the lowest plasmon lies at 1.05 eV, where the mean ε₁ rises through zero and ε₂, with the free electrons' part, is 0.21.", "Up to 8 eV, the mean ε₂ of the transitions between bands has local peaks of 0.85 at 2.0 eV, 4.6 at 5.6 eV and 5.7 at 7.8 eV. It is already over 1 at 0.3 eV, the lowest energy that is looked at, so no onset is given. But it falls under 1 higher up. Counting only energies below 5 eV, it stays there longest from 0.81 eV, and that stretch ends at 3.89 eV. It stays under 1 from the plasmon up to 3.89 eV, which is a clear window of 2.84 eV.", "Between 0.5 and 5 eV, a small sphere of it in water absorbs with its most prominent peak at 0.79 eV, where its cross-section for each volume is 62 μm² per μm³ and ε is −3.3 + 1.3i. The sphere's plasmon needs ε₁ near −3.5 and a small ε₂.", "The remaining notes are on the crystal's structure and ground state.", "The magnetic order is undecided, since the lowest states are too close to rank with confidence.", "The Cu ions lie on a symmetry axis and, by a rough count from the net moment, may have their d level partly filled, and no run started from a Jahn–Teller distortion that alternates from ion to ion. So r²SCAN could have missed a gap that needs such a distortion, or an order of the orbitals or charges."]}, "run_times": {"this_property": ["r²SCAN single point with independent-particle optics (22 atoms, 8×8×8 k-mesh, 96 empty bands, spin-polarised): 17 min on 16 vCPUs (AMD EPYC)."]}}